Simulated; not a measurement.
{"step": "O–H → H on another O, sought towards the channel's middle, in a cell of charge +1", "site": "one of the stack's own O atoms", "place": "0.6 Å into the amorphous In₃GaZn₂O₈ from interface 2, amorphous In₃GaZn₂O₈ over amorphous Al₂O₃", "stack": "amorphous Al₂O₃ on amorphous In₃GaZn₂O₈", "series": ["a proton's hop in amorphous In₃GaZn₂O₈, towards the channel's middle, in a stack of amorphous Al₂O₃ on amorphous In₃GaZn₂O₈, by its depth at interface 2, amorphous In₃GaZn₂O₈ over amorphous Al₂O₃"], "model": "The clean cell has 270 atoms and is 11.0 × 11.0 Å in the plane. It repeats 15 Å of amorphous In₃GaZn₂O₈ and 12 Å of amorphous Al₂O₃, with no vacuum. The periodic stack has 15 Å of amorphous In₃GaZn₂O₈ and 12 Å of amorphous Al₂O₃, with two abrupt interfaces and no hydrogen. Both glasses were melted and quenched together, with walls to keep their cations from mixing, on the learned potential NEP89, and then annealed on the learned potential PET-MAD, while a restraint kept the layers from polarising along the normal. This one was chosen from 8 that r²SCAN relaxed, by their energies, gaps, built-in fields and odd coordinations. It was quenched as InGaZnO₄, and In then replaced half of the Ga, evenly in depth and on the sites with more neighbours. r²SCAN aged it by keeping whichever of 882 local disturbances lowered it, and relaxed its atoms and its period at a fixed area. The glass rearranged on that replacement, with atoms moving by up to 2.1 Å, so a site may have other neighbours than in the InGaZnO₄ stack. It is one model of many possible local structures.", "method": "Plane-wave PAW DFT in our DFT code, with waves that fade out about a cutoff of 510 eV and end at 561, the one k-point (¼, ¼, ¼) and 0.01 eV of Gaussian smearing. A model of springs sketched routes for this step, with its possible partners and the sides from which they meet. A learned potential followed those, and proposed 2 routes. The meta-GGA r²SCAN took a single point at each one's top, and relaxed the ends of each, with all atoms free in a fixed lattice. It ran a climbing-image nudged elastic band of five inner images on 1 of them. The screened hybrid HSE06 then relaxed that route's ends and band again. The values in the double range-separated hybrid HISS are single points on HSE06's structures. A charge's periodic images are removed by this study's own solution of Komsa and Pasquarello's model for layered dielectrics. A band edge is the bulk's in the same functional, lined up by the potential in its layer. Every functional's start, top and end were solved with a search for lower electronic states. This is one step at one site of one model, and another mechanism can be lower. The energies have no vibrations, tunnelling or temperature.", "known_errors": "Against 10 measured activation energies of H₂'s reaction with dangling bonds and of the H's loss, with zero-point terms, HSE06 was 0.35 eV off on average (16% of their size). That missed our marks, but beat predicting no change between like cases. The others' mean misses were: HISS 0.36 eV (17%), r²SCAN 0.39 eV (18%). At the Si and Ge of a channel, its barriers counted from H₂ in the gas were on average 0.33 eV too low (21%), and its energies to free an H atom 0.48 eV too high (18%). Some of the measured barriers count from H₂ dissolved in the oxide, which could move that first error by 0.1 eV (6%) either way. Those are all in Si, SiGe, SiC or SiO₂, and no other material's, passivant's or step's energy was checked. In 162 cases drawn at random, a wider search from another seed found a top over 0.1 eV lower in r²SCAN for 11, by up to 1.05 eV (65% of its barrier). In 124 cases, VASP's r²SCAN barrier on the same structures differed by 0.01 eV on average (0.9%).", "notes": ["The two paths differ in whether Ga5–O96 changes, so some of the functionals' spread may come from that."], "conventions": "The reaction energy is the end's less the start's. Each is this route's own local minimum, with the reactants or the products side by side, and their lowest form can lie well under it. Atoms keep their numbers in the clean stack, but for added ones and the site's own H, which follow those, and z runs across the layers. Each near atom is given in one periodic image, so a bond may cross the cell's edge. An IAO charge is an atom's charge in our DFT code's intrinsic atomic orbitals. This thin cell's gap is wider than the bulk's, so it can hold a carrier on atoms that it would leave in a thick layer.", "bonds_in_HSE06": {"broken": ["Ga5–O96", "Ga5–O121", "Zn46–O77", "O135–H271", "Al187–O249"], "formed": ["Ga5–O73", "Ga5–O118", "Ga5–O135", "In9–O96", "Zn46–O136", "O97–Al187", "O121–H271"]}, "barrier_eV": {"HSE06": 0.26, "HISS": 0.34, "r²SCAN": 0.21}, "reverse_barrier_eV": {"HSE06": 0.7, "HISS": 0.73, "r²SCAN": 0.57}, "reaction_energy_eV": {"HSE06": -0.43, "HISS": -0.4, "r²SCAN": -0.35}, "agreement_of_the_functionals": {"spread_of_the_barrier": "0.13 eV, or 50% of HSE06's barrier", "all_give_the_reaction_energy_one_sign": true}, "paths": {"HSE06": {"distance_along_it_angstrom": [0.0, 0.74, 1.38, 2.0, 2.61, 3.16, 3.77], "uncorrected_energy_eV": [0.0, 0.03, 0.26, -0.01, -0.19, -0.35, -0.43], "lengths_angstrom": {"Ga5–O73": [3.4, 3.39, 3.27, 3.13, 2.82, 2.44, 2.09], "Ga5–O96": [1.88, 1.88, 1.91, 1.97, 1.98, 2.09, 2.38], "Ga5–O118": [3.02, 3.04, 2.96, 2.9, 2.54, 2.17, 2.09], "Ga5–O121": [1.9, 1.89, 1.99, 2.23, 2.81, 3.22, 3.44], "Ga5–O135": [2.8, 2.72, 2.38, 2.02, 1.96, 2.0, 2.02], "In9–O96": [2.61, 2.64, 2.59, 2.52, 2.46, 2.39, 2.27], "Zn46–O77": [2.16, 2.49, 2.63, 2.65, 2.65, 2.64, 2.68], "Zn46–O136": [2.93, 2.37, 2.24, 2.22, 2.23, 2.26, 2.24], "O97–Al187": [2.44, 2.39, 2.34, 2.32, 2.3, 2.16, 1.94], "O121–H271": [1.76, 1.73, 1.2, 0.99, 0.98, 0.98, 0.98], "O135–H271": [0.98, 0.98, 1.22, 1.68, 1.74, 1.75, 1.76], "Al187–O249": [1.92, 1.94, 1.96, 1.97, 1.99, 2.09, 2.4]}}, "r²SCAN": {"distance_along_it_angstrom": [0.0, 1.01, 1.78, 2.44, 3.11, 3.87, 4.52], "uncorrected_energy_eV": [0.0, 0.02, 0.22, -0.04, -0.22, -0.31, -0.35], "lengths_angstrom": {"Ga5–O73": [3.39, 3.41, 3.29, 3.12, 2.77, 2.28, 2.13], "Ga5–O118": [3.01, 3.01, 2.94, 2.82, 2.36, 2.11, 2.1], "Ga5–O121": [1.9, 1.9, 2.01, 2.33, 2.95, 3.31, 3.39], "Ga5–O135": [2.81, 2.75, 2.33, 2.0, 1.97, 2.01, 2.03], "In9–O96": [2.61, 2.67, 2.63, 2.55, 2.49, 2.36, 2.29], "Zn46–O77": [2.17, 2.34, 2.58, 2.61, 2.6, 2.6, 2.63], "Zn46–O136": [2.92, 2.53, 2.25, 2.23, 2.25, 2.27, 2.28], "O97–Al187": [2.41, 2.54, 2.56, 2.52, 2.53, 2.11, 1.95], "O121–H271": [1.76, 1.71, 1.21, 0.99, 0.99, 0.99, 0.99], "O135–H271": [0.99, 0.99, 1.22, 1.69, 1.74, 1.73, 1.73], "Al187–O249": [1.92, 1.88, 1.88, 1.89, 1.9, 2.14, 2.38]}}}, "hydrogen's_vibrations_in_r²SCAN": {"moving_atoms_with_all_others_held": ["H271"], "harmonic_modes_per_cm": {"start": [764, 1076, 3179], "top": ["768i", 1289, 1592], "end": [940, 1084, 3132]}, "zero_point_energy_to_add_eV": {"barrier": {"H": -0.133, "D": -0.094}, "reverse_barrier": {"H": -0.141, "D": -0.1}, "reaction_energy": {"H": 0.009, "D": 0.006}}}, "rates": {"about": "Estimates as (kT/h) exp(−barrier/kT), with any zero-point term above, and with no entropy or tunnelling. They are for atoms that already lie as at that end, so the supply of a reactant isn't in them. A barrier under 0.15 eV has none, nor has a path with no top between its ends, or an end that is held or that lies over a dip. The isotope ratio is from the harmonic partition functions of the modes above. An error of 0.1 eV is a factor of 18 at 125 °C, and of 6 at 400 °C.", "forward at 125 °C": {"log10_per_second": {"HISS": 10.3}, "rate_over_that_with_D_for_every_moving_H": 3.4}, "forward at 400 °C": {"log10_per_second": {"HISS": 11.6}, "rate_over_that_with_D_for_every_moving_H": 2.2}, "reverse at 125 °C": {"log10_per_second": {"HSE06": 5.8, "HISS": 5.5, "r²SCAN": 7.5}, "spread_in_decades": 2.0, "rate_over_that_with_D_for_every_moving_H": 3.5}, "reverse at 400 °C": {"log10_per_second": {"HSE06": 9.0, "HISS": 8.7, "r²SCAN": 9.9}, "spread_in_decades": 1.2, "rate_over_that_with_D_for_every_moving_H": 2.3}}, "electrons_in_HSE06": {"gap of amorphous In₃GaZn₂O₈, eV": 2.26, "start": {"iao_charges": {"H271": 0.39, "O121": -0.96, "O135": -0.79}}, "top": {"iao_charges": {"H271": 0.37, "O121": -0.91, "O135": -0.83}}, "end": {"iao_charges": {"H271": 0.38, "O121": -0.94, "O135": -0.86}}}, "ends_in_HSE06": {"start": [{"atom": "H271", "bonds_angstrom": {"O135": 0.982}}, {"atom": "O121", "bonds_angstrom": {"Ga5": 1.899, "Zn48": 1.958, "In34": 2.33}, "bond_angles_degrees": [90.5, 115.9, 152.5]}, {"atom": "O135", "bonds_angstrom": {"H271": 0.982, "Al181": 1.767, "In32": 2.208}, "bond_angles_degrees": [107.8, 121.1, 131.0]}], "end": [{"atom": "H271", "bonds_angstrom": {"O121": 0.984}}, {"atom": "O121", "bonds_angstrom": {"H271": 0.984, "Zn48": 1.966, "In34": 2.14}, "bond_angles_degrees": [98.2, 107.7, 114.5]}, {"atom": "O135", "bonds_angstrom": {"Al181": 1.761, "Ga5": 2.021, "In32": 2.266}, "bond_angles_degrees": [91.8, 120.2, 120.6]}]}, "near_atoms_in_HSE06_angstrom": {"start": {"H271": [-0.12, 0.41, -0.15], "O121": [0.36, -1.01, 0.76], "O135": [-0.54, 0.83, -0.93], "Ga5": [-0.45, -1.95, -0.68], "Al181": [0.44, 1.59, -2.19], "O256": [-2.29, 0.4, 1.32], "Zn48": [2.31, -1.14, 0.88], "O257": [-2.26, -1.6, -0.46], "In32": [-2.73, 0.64, -0.72], "In34": [0.28, 0.06, 2.83], "Zn58": [-2.09, -1.65, 1.61], "O231": [-0.05, 2.05, 2.38], "O89": [0.51, -2.14, -2.28], "O114": [1.54, 2.8, -1.65], "O194": [1.36, 0.36, -3.1], "O96": [-0.24, -3.82, -0.68], "O73": [-1.21, -0.41, -3.61], "O67": [2.38, 0.3, 3.16], "O208": [-0.78, 2.27, -3.25], "O109": [-2.92, 2.84, -0.06], "O238": [-1.36, -3.3, 2.23], "In9": [2.18, -3.34, -1.57], "O243": [0.69, -1.82, 3.84], "Al166": [-2.04, 1.07, -3.78], "Zn46": [1.36, 4.58, -0.68], "O77": [2.7, 3.65, 0.73], "O118": [-2.14, -3.45, -2.69], "O136": [-1.09, 4.88, -2.27], "O97": [3.19, -3.35, -3.43], "O249": [0.87, 4.23, -4.46], "Al187": [2.21, 5.47, -3.85]}, "top, those over 0.1 Å from the start": {"H271": [0.0, 0.0, 0.0], "O121": [0.34, -0.92, 0.7], "O135": [-0.52, 0.5, -0.99], "Ga5": [-0.51, -1.87, -0.83], "Al181": [0.37, 1.4, -2.2], "O89": [0.45, -2.26, -2.41], "O114": [1.42, 2.66, -1.64], "O194": [1.36, 0.27, -3.15], "Zn46": [0.81, 4.38, -0.98], "O136": [-1.0, 4.87, -2.22]}, "end, those over 0.1 Å from the start": {"H271": [0.03, -0.2, 0.42], "O121": [0.32, -0.75, 1.18], "O135": [-0.63, 0.2, -1.16], "Ga5": [-1.11, -1.65, -1.81], "Al181": [0.31, 1.29, -2.17], "Zn48": [2.26, -1.04, 1.0], "O257": [-2.49, -1.58, -0.56], "In34": [0.34, 0.27, 3.06], "Zn58": [-1.88, -1.56, 1.49], "O231": [-0.08, 2.21, 2.45], "O89": [0.43, -2.33, -2.71], "O114": [1.31, 2.56, -1.54], "O194": [1.3, 0.29, -3.27], "O96": [-0.23, -3.65, -0.84], "O73": [-1.26, -0.58, -3.59], "O67": [2.43, 0.4, 3.26], "O208": [-0.87, 2.16, -3.19], "In9": [1.93, -3.24, -1.39], "O243": [0.72, -1.75, 3.93], "Al166": [-2.11, 0.97, -3.77], "Zn46": [0.78, 4.37, -1.03], "O118": [-2.12, -3.23, -2.73], "O97": [3.12, -3.46, -3.43], "O249": [0.76, 4.21, -4.5], "Al187": [2.42, 5.76, -3.74]}}, "run_times": ["r²SCAN relaxation in our DFT code (270 atoms): 64 s on 16 vCPUs (AMD EPYC).", "r²SCAN single point with a search for lower states in our DFT code, 4 runs (270 to 271 atoms): 129 to 227 s each on 16 vCPUs (AMD EPYC).", "sketches of the reaction's routes from a model of springs: 10 s on 2 vCPUs (AMD EPYC).", "searches for saddles and their ends with a learned potential, and not DFT (271 atoms): 15 s on one shared H100.", "r²SCAN single point in our DFT code, 2 runs (271 atoms): 55 to 62 s each on 16 vCPUs (AMD EPYC).", "r²SCAN relaxation of a reaction's end in our DFT code, 4 runs (271 atoms): 85 to 190 s each on 16 vCPUs (AMD EPYC).", "r²SCAN elastic band in our DFT code (271 atoms): 1,001 s on 16 vCPUs (AMD EPYC).", "HSE06 relaxation in our DFT code (270 atoms): 32 s on one H200.", "HSE06 single point with a search for lower states in our DFT code (270 atoms): 598 s on 32 vCPUs (AMD EPYC).", "HSE06 relaxation of a reaction's end in our DFT code (271 atoms): 16 s on one H200.", "HSE06 relaxation of a reaction's end in our DFT code (271 atoms): 20 s on one H100.", "HSE06 elastic band in our DFT code (271 atoms): 109 s on one H100.", "HSE06 single point with a search for lower states in our DFT code, 2 runs (271 atoms): 41 to 45 s each on one H200.", "HSE06 single point with a search for lower states in our DFT code (271 atoms): 38 s on one H100.", "HISS single point with a search for lower states in our DFT code (271 atoms): 58 s on one H100.", "HISS single point with a search for lower states in our DFT code (270 atoms): 909 s on 32 vCPUs (Intel Xeon).", "HISS single point with a search for lower states in our DFT code, 2 runs (271 atoms): 52 to 53 s each on one H200.", "r²SCAN displacements of hydrogen in our DFT code, 3 runs (271 atoms): 216 to 271 s each on 16 vCPUs (AMD EPYC)."]}